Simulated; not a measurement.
{"formula": "Na2SrNpBr8", "space_group": "P2/m", "property": "altermagnetism and spin splitting", "method": {"name": "r²SCAN+U (U = 1 eV on Np)", "program": "dft", "known_error": "Its classing of a given order agreed with a second analysis for all 137 antiferromagnets in our tests, so it is as sure as the calculated order and structure."}, "notes": ["These values belong to the calculated collinear order, which may well not be the real one, and another order would have others.", "In the calculated order, spins are opposed in all of the Np–Np pairs at 6.70 Å and in none at 7.01 Å. The real crystal's pattern can be another.", "The values leave out spin–orbit coupling.", "The remaining notes are on the crystal's structure and ground state.", "The moments on neptunium are the spins alone, without the orbital moment, which opposes the spin and is usually as large or larger. The real moments on neptunium, and their order, may be quite different, or they may vanish.", "r²SCAN+U can choose the wrong magnetic order, or give one to a crystal that really has none."], "caution": "The crystal's structure or ground state is in some doubt; see the notes after the results.", "structure": {"cell": {"a": 6.699, "b": 8.937, "c": 7.008, "beta": 92.19}, "sites": [["Na", "2i", 0, 0.2393, 0], ["Sr", "1g", 0.5, 0, 0.5], ["Np", "1h", 0.5, 0.5, 0.5], ["Br", "2m", 0.2301, 0, 0.1614], ["Br", "2n", 0.2473, 0.5, 0.1785], ["Br", "4o", 0.2689, 0.2756, 0.6574]], "relaxed_in": "r²SCAN+U (U = 1 eV on Np)", "starting_structure": "a calculated one from the Alexandria database"}, "values": {"is_altermagnet": false, "largest_spin_moment_within_a_sphere_μB": 2.99}, "ground_state": {"method": "r²SCAN+U", "program": "dft", "energy_above_hull_meV_per_atom": 36, "magnetic_order": "antiferromagnetic", "kind_of_order_is_decided_in_this_method": false}, "notes_on_the_results": {"notes": ["It isn't an altermagnet, since a translation takes one spin's atoms to the other's, which makes the two spins' bands the same at every k-point. None of the orders that were searched is one.", "The remaining notes are on the crystal's structure and ground state.", "The magnetic order is undecided, since the lowest states are too close to rank with confidence."]}}